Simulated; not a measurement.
{"formula": "Ba2AuScO6", "space_group": "R-3m", "property": "orbital make-up of the electronic states", "method": {"name": "r²SCAN, with Löwdin's projections of the states", "program": "our DFT code", "known_error": "In our tests on 61 crystals, our DFT code and VASP agreed within 0.05 eV on a centre and 1 point on a share nine times in ten, but another choice of orbitals often changes a share by 10 to 60% of itself, and typically moves a centre by 0.1 eV, or by 0.3 for an early metal's d and 0.7 for a metal's p."}, "notes": ["Our DFT code projects the states on free atoms' orbitals, made orthogonal by Löwdin's method, and our own script averages over energy, so counts and shares are approximate.", "A shell's centre is the mean energy of the middle 80% of its filled states, over all its element's atoms, and its marks are the means around their 10% and 90% points. Its count includes its share of the bonds, so a formally empty shell has one too.", "What a shell has below the lowest energy that is counted, as in the 2s bands of N, O and F, is left out, so its count can be short.", "Energies are from the valence-band top, and states are counted down to −12 eV, or −17 for Ba 5p. A shell may have gaps between its marks, so its centre is a mean and needn't be a level. Weight in a distant band can pull a mark far out, and the centre too.", "The shares of the highest filled and the lowest empty state are means over any states that are degenerate with them. Those within 0.3 eV can differ, since a flatter band nearby can outweigh that state.", "The rest of the states lies in shells that aren't named, such as most elements' outer s, or in no orbital, as between the atoms. Most metals' empty p shells aren't projected on, so their neighbours' counts and shares take in part of that weight.", "The empty d shell of Ba is projected on for the shares, and not for the counts.", "The d shells of Ba and Sc are wide enough to take in part of the neighbours' states, so their weight in the filled states can be too high.", "These states are calculated without spin–orbit coupling, which would split Au 5d and Ba 5p.", "The remaining notes are on the crystal's structure and ground state.", "In our tests on compounds of Rh, Ir, Pd, Pt or Au with oxygen or a halogen, the gap in r²SCAN was typically 30 to 50% narrower than HSE06's, which may itself be too wide."], "structure": {"cell": {"a": 5.856, "c": 29.203}, "sites": [["Ba", "6c", 0, 0, 0.1302], ["Ba", "6c", 0, 0, 0.2852], ["Au", "3a", 0, 0, 0], ["Au", "3b", 0, 0, 0.5], ["Sc", "6c", 0, 0, 0.4065], ["O", "18h", 0.1554, 0.8446, 0.4573], ["O", "18h", 0.161, 0.839, 0.0388]], "relaxed_in": "r²SCAN", "starting_structure": "a calculated one from the Alexandria database"}, "values": {"filled_shells": {"Ba 5p": {"electrons_per_atom": 5.9, "centre_eV": -10.59, "lower_mark_eV": -10.8, "upper_mark_eV": -9.8}, "Au 5d": {"electrons_per_atom": 8.1, "centre_eV": -5.49, "lower_mark_eV": -6.4, "upper_mark_eV": -1.1}, "Sc 3d": {"electrons_per_atom": 1.3, "centre_eV": -2.43, "lower_mark_eV": -6.0, "upper_mark_eV": -1.0}, "O 2p": {"electrons_per_atom": 5.1, "centre_eV": -1.77, "lower_mark_eV": -5.1, "upper_mark_eV": -0.3}}, "shares_within_0.3_eV_of_the_valence_band_top_percent": {"O 2p": 81, "Au 5d": 14, "Ba 5d": 3, "Sc 3d": 1, "the rest": 2}, "shares_within_0.3_eV_of_the_conduction_band_bottom_percent": {"O 2p": 52, "Au 5d": 33, "Sc 3d": 5, "Ba 5d": 2, "the rest": 8}, "shares_of_the_highest_filled_state_percent": {"O 2p": 81, "Au 5d": 15, "Ba 5d": 2, "the rest": 2}, "shares_of_the_lowest_empty_state_percent": {"O 2p": 47, "Au 5d": 33, "Sc 3d": 11, "Ba 5d": 1, "the rest": 8}}, "ground_state": {"method": "r²SCAN", "program": "our DFT code", "energy_above_hull_meV_per_atom": 21, "magnetic_order": "none"}, "notes_on_the_results": {"notes": ["The highest energy at which Ba 5p holds most of the states is −10.21 eV, and the next band begins 3.55 eV above that."]}, "run_times": {"this_property": ["Our DFT code, r²SCAN single point with density of states, 2 runs (20 atoms, 5×5×5 k-mesh, 11×11×11 k-mesh for the density of states): 32 to 35 s each on 16 vCPUs (AMD EPYC).", "Of these, the runs added for the analysis of the shells (methods run: r²SCAN) used 8.5 vCPU-minutes.", "Of these, the runs added for the analysis of the band edges (methods run: r²SCAN) used 9.3 vCPU-minutes.", "A calculation may also rest on runs that weren't added for it."]}}